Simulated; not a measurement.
{"formula": "Na3Sc3SnO8", "space_group": "R-3m", "property": "electric field gradients and quadrupole couplings", "method": {"name": "r²SCAN", "program": "dft", "known_error": "In our tests on 74 crystals, 83 quadrupole couplings of various elements lay typically 10% from the measured ones, and within 25% four times in five, though small ones can be far off."}, "notes": ["The gradients are for atoms at rest. Vzz is the tensor's principal value of largest size. A coupling is the size of eQVzz/h, for the isotope's tabulated quadrupole moment Q (Stone, IAEA, INDC(NDS)-0833, 2021). A site's number counts its element's sites in the structure's order.", "Spin–orbit coupling is left out, which can move the gradients at and beside Sn. In our tests it moved some heavy elements' by next to nothing, and Bi's in Bi₂Se₃ by over half.", "The remaining notes are on the crystal's structure and ground state.", "The gap in r²SCAN is typically 20 to 30% too narrow, by our tests."], "values": {"sites": {"Na": {"Vzz_1e21_V_per_m2": -0.77, "asymmetry": 0.68, "Vzz_axis": "along c", "isotope": "23Na", "quadrupole_coupling_size_MHz": 1.93, "highest_NQR_line_MHz": 1.03}, "Sc": {"Vzz_1e21_V_per_m2": 3.23, "asymmetry": 0.08, "isotope": "45Sc", "quadrupole_coupling_size_MHz": 17.2, "highest_NQR_line_MHz": 3.68}, "Sn": {"Vzz_1e21_V_per_m2": 5.05, "asymmetry": 0.0}, "O1": {"Vzz_1e21_V_per_m2": 0.41, "asymmetry": 0.0, "isotope": "17O", "quadrupole_coupling_size_MHz": 0.251, "highest_NQR_line_MHz": 0.075}, "O2": {"Vzz_1e21_V_per_m2": 4.35, "asymmetry": 0.01, "isotope": "17O", "quadrupole_coupling_size_MHz": 2.69, "highest_NQR_line_MHz": 0.808}}}, "structure": {"cell": {"a": 6.317, "c": 16.408}, "sites": [["Na", "9d", 0.5, 0, 0.5], ["Sc", "9e", 0.5, 0, 0], ["Sn", "3a", 0, 0, 0], ["O", "6c", 0, 0, 0.2675], ["O", "18h", 0.1619, 0.8381, 0.0661]], "relaxed_in": "r²SCAN", "starting_structure": "a calculated one from the Alexandria database"}, "ground_state": {"method": "r²SCAN", "program": "dft", "energy_above_hull_meV_per_atom": 49, "magnetic_order": "none"}, "run_times": {"this_property": ["r²SCAN single point with electric field gradients (15 atoms, 6×6×6 k-mesh): 6 s on 4 vCPUs (AMD EPYC)."]}}